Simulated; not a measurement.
{"material": "amorphous Al₅₀La₅₀ oxynitride with 49% N", "family": "amorphous high-κ oxides", "design": {"base": "Al", "second": "La", "second_percent": 50, "third": null, "third_percent": 0, "fourth": null, "fourth_percent": 0, "nitrogen": 49}, "nominal_atomic_percent": {"Al": 22.68, "La": 22.68, "N": 26.78, "O": 27.87}, "method": "One cell of this glass, which learned potentials quenched from the melt and DFT then relaxed. One cell's values scatter about the glass's. Springs kept the hot anions from pairing. So fast a quench leaves more disorder than a real glass has, and the composition may really crystallise or unmix. VASP then calculated the cells in r²SCAN+rVV10 at one k-point, without spin. A cell counts as relaxed if no force is over 0.15 eV/Å. A learned potential proposes how the ions follow a strain or a field, and directions in which it slides are pinned. That can leave one cell's modulus a fifth too high. The moduli are Voigt's averages, an upper bound. Neighbours are counted within 1.32 times the cation's usual distance to its three nearest anions, and their means are over the cations. The mean bond length averages each kind of bond's median. The formation energy is from the elements' crystals and molecules, whose runs had their own cutoff and k-meshes, with no correction. The electrons' responses are plain r²SCAN's. The spectrum is of independent electrons on a finer mesh, with the empty bands raised by HSE06's shift. Tauc's line is fitted where α is 30,000 to 200,000 per cm, and no gap is given where it ends well below the cells' lowest transitions. The index is at 633 nm, from ε∞ in a finite field, with that spectrum's dispersion.", "check_against_measurements": {"summary": "Against measurements on dense films and bulk glasses of oxides and oxynitrides, this method's mean error, and its root-mean-square error in a change, were: density 1% low and 5% (45 cases); Young's modulus 18% low and 21% (29 cases); index 1% high and 3% (34 cases); dielectric constant κ 3% low and 37% (76 cases); Tauc gap 13% low and 23% (31 cases, and 1 with no value). Over amorphous materials of all sorts, they were 1% high and 2% for 50 bond lengths, and 1% high and 13% for 53 coordination numbers. No formation energy or thermal conductivity was compared.", "properties": {"density": {"bar": "met", "least_change_taken_as_resolved": "12%"}, "Young's modulus": {"bar": "missed, with an error in a change of 21% (23% among films), against a bar of 11% and 64% for predicting no change", "least_change_taken_as_resolved": "26%"}, "refractive index": {"bar": "missed, with an error in a change of 4.1% among films, against a bar of 3.5% and 19% for predicting no change", "least_change_taken_as_resolved": "7%"}, "dielectric constant κ": {"bar": "missed, with an error in a change of 37% (45% among films), against a bar of 15% and 90% for predicting no change", "least_change_taken_as_resolved": "57%"}, "Tauc gap": {"bar": "missed, with an error in a change of 23%, against a bar of 9% and 39% for predicting no change", "least_change_taken_as_resolved": "26%"}, "mean bond length": {"bar": "missed, with an error in a change of 2.7% among films, against a bar of 2% and 22% for predicting no change", "least_change_taken_as_resolved": "4%"}, "mean coordination number": {"bar": "missed, with an error in a change of 13% (15% among films), against a bar of 10% and 69% for predicting no change", "least_change_taken_as_resolved": "17%"}}}, "known_limit": "In the comparison with measurements, five of nine films with much La or Zr had a calculated κ of 1.6 to 1.8 times the measured one, though two of LaLuO₃ had a third too little. So a rise in κ that comes from adding either may not be real.", "atoms_in_the_cell": {"Al": 22, "La": 22, "N": 26, "O": 27}, "density_g_per_cm3": 5.034, "youngs_modulus_gpa": 96.642, "mean_coordination": 4.977, "mean_bond_length_angstrom": 2.232, "formation_energy_ev_per_atom": -2.421, "static_dielectric_constant": 19.392, "refractive_index": 2.195, "tauc_gap_ev": 3.212, "bulk_modulus_gpa": 88.563, "shear_modulus_gpa": 36.659, "electronic_dielectric_constant": 4.565, "hse06_gap_between_levels_at_gamma_ev": 3.184, "failures": [], "structure_from_the_learned_potential": {"cubic_cell_side_angstrom": 11.393, "positions_angstrom": {"Al": [[0.982, 9.938, 10.359], [1.266, 9.894, 7.721], [3.745, 11.12, 9.209], [9.521, 10.459, 9.094], [10.703, 4.559, 4.94], [9.466, 4.46, 7.671], [8.42, 2.188, 8.114], [9.292, 4.881, 10.518], [7.617, 6.22, 3.969], [7.602, 6.651, 0.881], [3.282, 2.96, 9.643], [8.472, 0.492, 0.871], [10.406, 7.826, 11.147], [9.422, 1.414, 3.773], [8.756, 10.94, 6.447], [6.472, 1.165, 4.785], [2.287, 7.805, 0.9], [4.937, 2.019, 7.429], [5.101, 9.002, 11.213], [8.235, 9.035, 0.541], [7.939, 3.797, 5.011], [2.167, 1.324, 11.216]], "La": [[2.077, 7.667, 4.538], [2.163, 4.573, 6.678], [6.18, 4.64, 7.421], [5.602, 7.605, 5.835], [11.293, 1.313, 6.218], [1.083, 10.563, 2.178], [11.13, 6.247, 2.382], [10.992, 7.042, 7.753], [4.469, 5.635, 0.968], [7.702, 7.555, 9.11], [3.436, 7.732, 8.874], [1.371, 2.849, 3.146], [4.892, 1.208, 1.489], [6.558, 11.086, 8.333], [9.231, 9.216, 3.631], [8.054, 3.679, 1.955], [5.368, 9.451, 2.997], [4.703, 3.982, 4.259], [10.683, 1.971, 10.655], [6.274, 3.176, 10.458], [1.152, 5.165, 10.665], [3.43, 0.286, 5.337]], "N": [[9.105, 5.027, 4.045], [10.307, 6.377, 9.986], [6.615, 2.106, 8.438], [6.596, 5.17, 5.183], [0.707, 8.47, 0.115], [3.825, 1.241, 10.331], [0.826, 0.079, 11.333], [7.328, 8.019, 4.245], [9.734, 11.328, 4.881], [3.969, 3.488, 8.023], [5.266, 0.263, 3.641], [9.204, 3.479, 9.241], [1.49, 2.829, 10.23], [4.394, 0.265, 7.552], [9.224, 7.604, 1.275], [7.558, 5.189, 11.113], [2.054, 5.974, 1.369], [5.464, 2.437, 5.712], [3.781, 7.701, 11.185], [6.702, 8.122, 0.144], [9.443, 0.678, 7.85], [0.825, 5.288, 4.203], [7.781, 2.269, 3.96], [2.392, 9.891, 9.153], [11.024, 4.683, 6.784], [8.471, 9.504, 7.75]], "O": [[5.08, 9.81, 9.617], [2.541, 1.566, 1.56], [2.623, 2.87, 5.015], [8.458, 3.333, 6.654], [6.916, 5.901, 2.334], [1.329, 0.637, 3.924], [9.258, 9.086, 10.451], [2.693, 8.813, 2.383], [1.313, 8.367, 6.819], [1.436, 11.221, 6.655], [7.234, 1.73, 0.659], [8.505, 5.94, 7.696], [5.642, 6.933, 8.075], [4.028, 9.076, 4.989], [8.097, 10.362, 1.668], [1.71, 6.126, 8.591], [4.925, 10.316, 0.972], [3.721, 6.047, 5.565], [11.39, 8.384, 3.48], [9.001, 0.186, 10.579], [4.065, 4.221, 10.708], [7.096, 11.35, 5.975], [10.268, 4.149, 0.504], [5.381, 3.555, 1.996], [9.677, 1.275, 1.963], [11.221, 9.865, 8.872], [10.643, 2.711, 4.357]]}}, "structure_relaxed_by_dft": {"cubic_cell_side_angstrom": 11.361, "positions_angstrom": {"Al": [[0.983, 9.894, 10.354], [1.27, 9.881, 7.723], [3.744, 11.082, 9.192], [9.501, 10.418, 9.05], [10.671, 4.574, 4.947], [9.432, 4.439, 7.656], [8.404, 2.169, 8.085], [9.276, 4.858, 10.492], [7.582, 6.205, 3.97], [7.581, 6.629, 0.895], [3.266, 2.939, 9.608], [8.444, 0.491, 0.839], [10.376, 7.799, 11.117], [9.392, 1.417, 3.736], [8.736, 10.894, 6.408], [6.458, 1.145, 4.751], [2.289, 7.771, 0.914], [4.937, 2.0, 7.407], [5.076, 8.944, 11.16], [8.203, 9.003, 0.54], [7.951, 3.795, 4.989], [2.169, 1.312, 11.2]], "La": [[2.09, 7.65, 4.549], [2.151, 4.579, 6.646], [6.144, 4.659, 7.375], [5.632, 7.725, 5.866], [11.261, 1.31, 6.159], [1.058, 10.518, 2.208], [11.106, 6.232, 2.398], [10.967, 7.018, 7.736], [4.48, 5.628, 0.981], [7.675, 7.535, 9.095], [3.412, 7.703, 8.828], [1.354, 2.865, 3.129], [4.897, 1.205, 1.439], [6.554, 11.041, 8.316], [9.192, 9.191, 3.622], [8.002, 3.664, 1.944], [5.308, 9.42, 2.958], [4.702, 3.949, 4.236], [10.655, 1.953, 10.622], [6.241, 3.202, 10.378], [1.184, 5.152, 10.648], [3.422, 0.327, 5.325]], "N": [[9.093, 5.051, 4.028], [10.283, 6.35, 9.966], [6.597, 2.105, 8.395], [6.59, 5.127, 5.159], [0.711, 8.42, 0.126], [3.822, 1.234, 10.309], [0.83, 0.065, 11.332], [7.292, 8.001, 4.248], [9.691, 11.297, 4.836], [3.968, 3.469, 7.997], [5.263, 0.248, 3.586], [9.182, 3.461, 9.217], [1.48, 2.816, 10.212], [4.391, 0.249, 7.542], [9.197, 7.579, 1.273], [7.549, 5.174, 11.096], [2.07, 5.944, 1.409], [5.39, 2.369, 5.664], [3.753, 7.652, 11.139], [6.669, 8.087, 0.163], [9.418, 0.651, 7.819], [0.838, 5.323, 4.261], [7.755, 2.267, 3.952], [2.393, 9.858, 9.156], [10.992, 4.662, 6.785], [8.458, 9.45, 7.694]], "O": [[5.083, 9.725, 9.559], [2.553, 1.61, 1.561], [2.561, 2.845, 5.013], [8.441, 3.317, 6.634], [6.875, 5.897, 2.342], [1.281, 0.627, 3.919], [9.229, 9.053, 10.42], [2.706, 8.779, 2.38], [1.313, 8.361, 6.807], [1.444, 11.23, 6.688], [7.219, 1.735, 0.609], [8.447, 5.904, 7.685], [5.628, 6.912, 8.095], [3.999, 9.094, 4.987], [8.075, 10.341, 1.653], [1.691, 6.104, 8.56], [4.876, 10.275, 0.923], [3.749, 6.076, 5.588], [0.005, 8.378, 3.472], [8.957, 0.172, 10.518], [4.014, 4.219, 10.68], [7.071, 11.302, 5.945], [10.26, 4.126, 0.501], [5.4, 3.537, 1.973], [9.64, 1.287, 1.924], [11.196, 9.824, 8.861], [10.593, 2.737, 4.314]]}}, "run_times": ["melt and quench on the learned potential PET-MAD-S 1.6 (with VASP's single points, to correct its pressure), 6 runs (97 atoms): 6,825 to 7,564 s each on 4 vCPUs (AMD EPYC).", "r²SCAN+rVV10 relaxation in VASP, 6 runs (97 atoms): 660 to 1,174 s each on 16 vCPUs (AMD EPYC).", "r²SCAN response to a field in VASP, 4 runs (97 atoms): 1,922 to 3,266 s each on 16 vCPUs (AMD EPYC).", "r²SCAN+rVV10 force constants in VASP, 4 runs (97 atoms): 885 to 1,158 s each on 16 vCPUs (AMD EPYC).", "r²SCAN+rVV10 elastic constants in VASP, 6 runs (97 atoms): 1,541 to 1,869 s each on 16 vCPUs (AMD EPYC).", "HSE06 levels in VASP, 4 runs (97 atoms): 228 to 655 s each on 16 vCPUs (AMD EPYC).", "r²SCAN optical spectrum in VASP, 4 runs (97 atoms): 795 to 1,279 s each on 16 vCPUs (AMD EPYC)."]}